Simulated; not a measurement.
{"formula": "SrSb", "space_group": "P6_3/mmc", "property": "relaxed structure and formation energy", "method": {"name": "r²SCAN+rVV10", "program": "dft"}, "notes": ["A learned potential took the relaxation's first steps, and DFT finished it. No distortion of lower symmetry was looked for, except any that an order of spins or orbitals brings, so the crystal may be unstable against one.", "The values with spin–orbit coupling rest on a further run, with no atom moved. All the others leave it out.", "The hull is built from a list of measured and predicted phases of these elements, in the same method. Most of those were relaxed by a learned potential and then loosely by DFT, which in a few left the potential's cell as it was.", "The states at the Fermi level are averaged over about 0.1 eV.", "The formation energy is relative to fcc Sr (ferromagnetic in r²SCAN+rVV10, unlike the real metal; the moments lower that metal by about 8 meV per Sr atom) and rhombohedral Sb."], "structure": {"cell": {"a": 5.107, "c": 6.515}, "sites": [["Sr", "2c", "1/3", "2/3", 0.25], ["Sb", "2a", 0, 0, 0]], "relaxed_in": "r²SCAN+rVV10", "before_relaxation": {"source": "a calculated one from the Alexandria database", "space_group": "P6_3/mmc", "cell": {"a": 5.177, "c": 6.469}, "sites": [["Sr", "2c", "1/3", "2/3", 0.25], ["Sb", "2a", 0, 0, 0]]}}, "values": {"formation_energy_eV_per_atom": -1.143, "energy_above_hull_meV_per_atom": 18, "cohesive_energy_eV_per_atom": 3.51, "band_gap_eV": 0.0, "states_at_fermi_level_per_eV_per_atom": 0.25, "unenhanced_sommerfeld_coefficient_mJ_per_K2_per_mol_of_atoms": 0.59, "density_g_per_cm3": 4.73, "volume_Å3_per_atom": 36.78, "magnetic_order": "none", "formation_energy_with_spin_orbit_eV_per_atom": -1.145, "band_gap_with_spin_orbit_eV": 0.0, "states_at_fermi_level_with_spin_orbit_per_eV_per_atom": 0.32, "dimensions_of_bonding": 3, "is_polar": false, "nearest_neighbours_Å": {"Sb–Sb": 3.26, "Sr–Sb": 3.37}, "neighbours": {"Sr": "6 Sb at 3.37 Å", "Sb": "2 Sb at 3.26 Å and 6 Sr at 3.37 Å"}, "lowest_mixture_of_other_formulas": [{"formula": "Sr5Sb4", "space_group": "Cmce", "share_of_atoms": 0.643, "formation_energy_eV_per_atom": -1.254, "structure_is_by_analogy": true}, {"formula": "Sr2Sb3", "space_group": "P2_1/c", "share_of_atoms": 0.357, "formation_energy_eV_per_atom": -0.97, "structure_is_from": "the Materials Project"}], "energy_above_that_mixture_meV_per_atom": 10}, "notes_on_the_results": {"notes": ["The crystal lies 18 meV per atom above another structure of this formula, one built by analogy with a form of SrAs, in space group P-62m. That structure has a formation energy of −1.161 eV per atom and 37.2 Å³ per atom, and is listed with 12 atoms in its primitive cell. On its own mesh of k-points, that structure's gap is zero in r²SCAN+rVV10.", "No moments survive from a start with parallel spins. The first, coarse run had moments, which died in the relaxation.", "It has no gap, as the valence and conduction bands overlap, by at least 0.60 eV.", "With spin–orbit coupling it has no gap, as the valence and conduction bands overlap by at least 0.76 eV. Without it there is none, as they overlap by at least 0.60 eV. The two overlaps come from different k-points, so a change in them needn't all be the coupling's."], "on_the_method": {"known_error": "On compounds with a large volume per atom in our tests, it missed measured formation enthalpies by 0.06 eV per atom and volumes by 1.7% on average. Its competing phases and elements may have used any of our builds. Put on one zero, their energies agreed within 0.13 meV per atom in nine of ten, but about one magnetic run in fifty ended in another state."}}, "run_times": {"relaxation_and_ground_state": ["The learned potential PET-MAD, first guess at the structure, which DFT may not use (4 atoms): 11 s on 4 vCPUs (AMD EPYC).", "r²SCAN+rVV10 single point, 3 runs (4 atoms): from 6 s (294 k-points, light settings) to 8 s (294 k-points, spin-polarised, light settings) on 4 vCPUs (AMD EPYC), summing to 22 s.", "r²SCAN+rVV10 relaxation, 3 runs (4 atoms): from 8 s (384 k-points, spin-polarised, 5 steps) to 10 s (1,690 k-points, 4 steps) on 16 vCPUs (AMD EPYC), summing to 28 s.", "r²SCAN+rVV10 single point with band energies, 2 runs (4 atoms, 384 k-points): 7 s (bands at 6 k-points) and 11 s (bands at 146 k-points) on 4 vCPUs (AMD EPYC).", "r²SCAN+rVV10 single point with band energies (4 atoms, 384 k-points, bands at 404 k-points): 8 s on 16 vCPUs (AMD EPYC).", "r²SCAN+rVV10 single point with density of states (4 atoms, 1,089 k-points): 13 s on 4 vCPUs (AMD EPYC).", "r²SCAN+rVV10+SOC single point with density of states (4 atoms, 1,089 k-points): 12 s on 16 vCPUs (AMD EPYC).", "r²SCAN+rVV10+SOC single point with band energies (4 atoms, 1,089 k-points, bands at 10 k-points): 10 s on 16 vCPUs (AMD EPYC).", "Together these used 20 vCPU-minutes."]}}